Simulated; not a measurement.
{"formula": "V2AlC", "space_group": "P6_3/mmc", "property": "relaxed structure and ground state", "method": {"name": "PBEsol", "program": "dft", "in_general": "The crystal is relaxed with density functional theory in a plane-wave PAW code, using PBEsol, a GGA functional, with spin. DFT starts from a learned potential's guess (PET-MAD or PET-OMat) where that lies near the starting structure, and from the starting structure too where the guess goes far. A few collinear magnetic orders are tried wherever a moment survives, and the relaxation keeps the starting symmetry unless such an order lowers it. All this is at 0 K, for perfectly ordered crystals, without zero-point energy, spin–orbit coupling, a Hubbard U or long-range dispersion forces."}, "structure": {"cell": {"a": 2.878, "c": 13.022}, "sites": [["V", "4f", "1/3", "2/3", 0.5853], ["Al", "2c", "1/3", "2/3", 0.25], ["C", "2a", 0, 0, 0]], "relaxed_in": "PBEsol", "starting_structure": "a calculated one from the Materials Project", "before_relaxation": {"space_group": "P6_3/mmc", "cell": {"a": 2.888, "c": 13.105}, "sites": [["V", "4f", "1/3", "2/3", 0.5864], ["Al", "2c", "1/3", "2/3", 0.25], ["C", "2a", 0, 0, 0]]}}, "values": {"volume_Å3_per_atom": 11.68, "density_g_per_cm3": 5.01, "formation_energy_eV_per_atom": -0.574, "band_gap_eV": 0.0, "magnetic_order": "none"}, "notes_on_the_results": {"notes": ["Relaxed V₂AlC: space group P6_3/mmc, 8 atoms in the primitive cell, 11.68 Å³ per atom, 5.01 g/cm³", "Neighbours: V has 3 C at 2.00 Å, 3 Al at 2.71 Å and 9 V (3 at 2.77 and 6 at 2.88 Å). Al has 6 V at 2.71 Å and 6 Al at 2.88 Å [anticuboctahedron]. C has 6 V at 2.00 Å [CV₆ octahedron].", "Formation energy: −0.574 eV per atom, from bcc V (space group Im-3m), fcc Al (space group Fm-3m) and graphite (space group P6_3/mmc).", "Magnetism: no moments. No lower state came from starting with parallel or opposed spins.", "Band gap (PBEsol): none, so it is a metal. The density of states at the Fermi level, averaged over about 0.1 eV, is 0.58 per eV per atom."]}, "run_times": {"this_calculation": ["PBEsol single point, 11 runs: from 6 s (8 atoms, 432 k-points, spin-polarised, light settings) to 14 s (16 atoms, 216 k-points, spin-polarised, light settings) on 4 vCPUs (Intel Xeon), summing to 94 s.", "PBEsol relaxation (8 atoms, 507 k-points, 6 steps): 11 s on 4 vCPUs (Intel Xeon).", "PBEsol single point with band energies (8 atoms, 588 k-points, bands at 192 k-points): 8 s on 4 vCPUs (Intel Xeon).", "Together these used 7.5 vCPU-minutes."]}}